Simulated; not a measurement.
{"material": "amorphous Ge₁₁Se₈₁Te₈", "nominal_atomic_percent": {"Ge": 11.0, "Se": 81.0, "Te": 8.0}, "how_its_cells_were_made": "A learned potential (a NEP) cooled 6 melts of about 100 atoms (starting temperature 1200 K) at 0.7 K/ps, under 0.3 GPa, and another, PET-MAD, annealed them. VASP, in r²SCAN+rVV10 without spin, then relaxed each glass's atoms and volume at 0 K. The melts were cooled under a load, which was chosen to bring six trial glasses near their measured densities. So fast a quench leaves more disorder than a real glass has, and the composition may really crystallise or unmix.", "cell": "Number 6 of 6. One cell's values scatter about the glass's.", "atoms_in_the_cell": {"Ge": 11, "Se": 81, "Te": 8}, "structure": {"method": "A learned potential's quench, last relaxed in r²SCAN+rVV10 by our DFT code.", "cubic_cell_side_angstrom": 14.621, "positions_angstrom": {"Ge": [[3.58, 4.94, 10.47], [6.54, 8.73, 1.36], [13.21, 1.98, 5.98], [12.26, 4.04, 8.73], [0.23, 3.95, 11.29], [8.87, 7.28, 10.42], [12.24, 4.11, 3.08], [5.75, 5.42, 2.11], [5.95, 6.76, 10.71], [2.81, 14.52, 5.79], [13.88, 4.87, 0.21]], "Se": [[3.76, 3.32, 5.16], [12.49, 6.29, 4.07], [8.95, 13.49, 8.68], [8.46, 9.4, 7.24], [4.52, 9.97, 1.09], [3.73, 13.26, 14.45], [10.43, 1.82, 11.3], [13.31, 11.36, 0.98], [8.11, 0.95, 4.79], [13.11, 11.03, 11.02], [9.21, 11.64, 10.21], [7.83, 14.11, 1.41], [1.17, 8.5, 12.09], [12.19, 14.24, 3.25], [6.02, 11.86, 11.84], [13.96, 14.57, 5.07], [5.04, 3.97, 13.53], [7.0, 8.81, 10.26], [13.27, 5.31, 7.02], [5.4, 11.63, 7.81], [1.88, 1.85, 4.66], [11.77, 0.38, 14.42], [6.01, 2.05, 14.48], [4.01, 6.63, 12.11], [2.65, 9.36, 5.12], [10.27, 7.54, 13.8], [8.27, 2.29, 13.91], [1.34, 13.51, 7.39], [7.77, 5.49, 11.52], [2.68, 8.54, 1.47], [8.75, 1.7, 6.91], [9.99, 9.56, 0.29], [12.92, 11.96, 3.19], [0.84, 12.2, 0.31], [2.29, 10.97, 9.88], [14.02, 10.12, 7.62], [2.69, 13.89, 9.35], [3.28, 0.59, 1.08], [12.59, 1.73, 8.29], [5.44, 6.94, 3.94], [10.54, 4.16, 1.4], [8.25, 4.54, 4.53], [3.55, 4.6, 1.65], [11.33, 2.59, 4.64], [7.43, 8.23, 3.52], [1.16, 4.45, 13.42], [4.29, 2.87, 11.41], [3.84, 9.92, 8.5], [10.8, 8.03, 11.56], [6.65, 6.63, 0.27], [1.53, 9.75, 3.1], [7.08, 3.53, 2.74], [10.4, 12.27, 5.51], [7.76, 10.27, 0.01], [0.31, 13.18, 12.9], [2.68, 10.28, 12.11], [2.93, 5.14, 3.9], [14.29, 3.46, 2.07], [3.41, 13.05, 4.03], [12.26, 9.91, 9.12], [6.99, 2.93, 7.78], [8.16, 1.61, 11.61], [6.72, 4.83, 6.21], [14.23, 7.16, 0.8], [13.69, 9.45, 12.65], [1.43, 5.03, 9.56], [0.78, 8.29, 8.24], [11.75, 4.26, 13.96], [12.7, 4.79, 10.98], [0.46, 1.6, 10.95], [9.54, 6.57, 8.21], [9.92, 4.3, 8.78], [4.69, 0.91, 6.88], [8.33, 12.49, 12.14], [6.84, 13.61, 5.09], [11.44, 14.47, 12.15], [12.27, 7.46, 2.06], [0.24, 3.67, 6.09], [10.96, 13.36, 7.52], [4.68, 0.08, 2.93], [4.95, 5.8, 8.75]], "Te": [[6.28, 10.11, 5.99], [10.43, 9.74, 5.72], [10.32, 13.36, 1.08], [4.59, 13.9, 12.12], [0.64, 1.08, 13.46], [7.55, 12.17, 3.05], [1.34, 7.32, 6.01], [3.07, 1.75, 8.73]]}}, "density": {"method": "The volume that VASP's r²SCAN+rVV10 gave after the learned potential's quench.", "known_error": "It was about 4% under the measured density in 32 chalcogenide glasses and films.", "g_per_cm3": 4.37}, "thermal_conductivity": {"method": "Calculated by the harmonic theory of Allen and Feldman, in r²SCAN+rVV10 without spin, by our plane-wave PAW DFT code. That relaxed the cell's atoms again at its volume, to 0.003 eV/Å, and found its force constants by perturbation theory, at 300 eV and Γ. They were interpolated to 4×4×4 wavevectors, with the long-ranged forces of the Born charges. A mode's diffusivity sums its couplings to the others by the heat flux, and we gave that sum's delta function a Gaussian's standard deviation of 0.35 meV, which is four spacings of the lower half of the modes. The modes have Bose–Einstein statistics, and the structure is frozen at every temperature. Anharmonicity, the long free paths of sound waves, any electrons' heat and a film's interfaces are left out.", "known_error": "It usually reads low, and it failed its check on changes. For about 35 chalcogenide glasses and films at room temperature, it gave a median of about 0.75 of the measured value, and 0.6 to 1.15 for eight in ten. Most bulk selenides read about 0.7, as did Ge₂Sb₂Te₅, the best-measured film, while one laboratory's films and two Te-rich glasses mostly read high. It followed the changes among bulk Ge–Ga–Se glasses, but among like tellurides it did worse than assuming none. Other temperatures are unchecked, and many such glasses soften or crystallise below 600 K.", "at_300_k_w_per_m_k": 0.129, "along_x_y_and_z_at_300_k_w_per_m_k": [0.133, 0.106, 0.148], "by_temperature_w_per_m_k": {"100 K": 0.12, "150 K": 0.125, "200 K": 0.127, "250 K": 0.128, "300 K": 0.129, "400 K": 0.13, "500 K": 0.13, "600 K": 0.13}}, "dielectric_response": {"method": "Perturbation theory in r²SCAN+rVV10 by our DFT code, on one shifted k-point, with the ions' part from the harmonic modes at Γ. One soft mode can dominate that part in a cell.", "known_error": "These weren't checked against measurements, and defect levels in a quenched cell's gap can inflate them. In 99 chalcogenide cells the electronic constant was a median 6% above that of a method in VASP, and the static one 9%.", "electronic_dielectric_constant": 8.0, "static_dielectric_constant": 11.5, "mean_born_charges_e": {"Ge": 2.41, "Se": -0.36, "Te": 0.36}}, "run_times": ["r²SCAN+rVV10 relaxation, perturbation theory with a field and Allen–Feldman sums in our DFT code (100 atoms): 1,124 s on 16 vCPUs (AMD EPYC)."]}